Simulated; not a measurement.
{"formula": "CH3NH3C4H5O6", "space_group": "P1", "property": "Bader charges", "method": {"name": "r²SCAN+rVV10, with Bader's analysis of the density", "program": "our DFT code", "known_error": "In our tests on over 100 crystals, our DFT code's and VASP's mean charges of an element differed by 0.01 e in the median, and by about 0.3 e at most, in perchlorates, where our DFT code's match a calculation with all the electrons."}, "notes": ["Sites are numbered by element in the order of the structure's list, and are given only where an element's atoms differ by 0.05 e or more.", "A Bader charge is not an oxidation state: in a salt it's usually smaller, and in an alloy it also counts how the atoms share the space.", "Our own script averages the atoms' charges, and gives any maximum of the density on a bond between two like atoms of a non-metal or metalloid to those atoms.", "The remaining notes are on the crystal's structure and ground state.", "The gap in r²SCAN+rVV10 is typically 20 to 30% too narrow, by our tests."], "structure": {"cell": {"a": 5.053, "b": 5.236, "c": 7.504, "alpha": 77.91, "beta": 82.51, "gamma": 77.64}, "sites": [["C", "1a", 0, 0, 0], ["C", "1a", 0.0387, 0.2408, 0.2441], ["C", "1a", 0.0949, 0.9665, 0.1882], ["C", "1a", 0.1296, 0.2009, 0.436], ["C", "1a", 0.4743, 0.549, 0.7515], ["H", "1a", 0.0512, 0.1708, 0.7405], ["H", "1a", 0.1684, 0.3622, 0.1509], ["H", "1a", 0.3159, 0.8908, 0.18], ["H", "1a", 0.2869, 0.6543, 0.8129], ["H", "1a", 0.4325, 0.4664, 0.6391], ["H", "1a", 0.5684, 0.3884, 0.8543], ["H", "1a", 0.5597, 0.9082, 0.5982], ["H", "1a", 0.6446, 0.2713, 0.3131], ["H", "1a", 0.7298, 0.7995, 0.7857], ["H", "1a", 0.8211, 0.6564, 0.6002], ["H", "1a", 0.8466, 0.7146, 0.2527], ["O", "1a", 0.1262, 0.1495, 0.8712], ["O", "1a", 0.3808, 0.1458, 0.4502], ["O", "1a", 0.7673, 0.3709, 0.2267], ["O", "1a", 0.8193, 0.8881, 0.9789], ["O", "1a", 0.9576, 0.7914, 0.3171], ["O", "1a", 0.9479, 0.2171, 0.5683], ["N", "1a", 0.6599, 0.7385, 0.6809]], "relaxed_in": "r²SCAN+rVV10", "starting_structure": "a measured one from the Crystallography Open Database"}, "values": {"mean_charges_e": {"C": 0.97, "H": 0.34, "O": -1.24, "N": -1.16}, "charges_of_unlike_sites_e": {"C1": 1.7, "C2": 0.57, "C3": 0.54, "C4": 1.73, "C5": 0.29, "H1": 0.66, "H2": 0.06, "H3": 0.08, "H4": 0.04, "H5": 0.09, "H6": 0.08, "H7": 0.53, "H8": 0.64, "H9": 0.52, "H10": 0.48, "H11": 0.63, "O1": -1.25, "O2": -1.29, "O3": -1.2, "O4": -1.26, "O5": -1.19, "O6": -1.27}, "mean_basin_volumes_Å3": {"C": 6.2, "H": 4.1, "O": 16.3, "N": 13.3}}, "ground_state": {"method": "r²SCAN+rVV10", "program": "our DFT code", "energy_above_hull_meV_per_atom": 142, "magnetic_order": "none"}, "run_times": {"this_property": ["Our DFT code, r²SCAN+rVV10 single point with Bader charges (23 atoms, 224 k-points): 15 s on 16 vCPUs (AMD EPYC)."]}}